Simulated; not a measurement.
{"formula": "LuTaO4", "space_group": "C2/c", "property": "spin–orbit splittings at the band edges", "method": {"name": "r²SCAN with spin–orbit coupling", "program": "dft", "known_error": "In our tests on 11 semiconductors with no atom heavier than tellurium, r²SCAN's split-off energies were typically 5% under the measured ones (in Carrier and Wei, arXiv:cond-mat/0403409), while its gaps are usually too narrow, and its spin splittings have had only one test against measurement (Sakano et al., arXiv:1205.3005)."}, "notes": ["The bands, and so the gap, were made self-consistent with spin–orbit coupling, with no atom moved.", "The crystal has an inversion, which with time reversal keeps every level twofold, so no band's spins are split.", "r²SCAN puts lutetium's filled 4f level too high, so it may form the valence top here or mix into it, where a real crystal's doesn't.", "Coordinates of k are in the reciprocal axes of the conventional cell.", "The remaining notes are on the crystal's structure and ground state.", "In a wide-gap oxide of Ti, V, Nb, Ta, Mo or W, the gap in r²SCAN is typically 0 to 15% below the measured edge of absorption, by our tests."], "structure": {"cell": {"a": 6.919, "b": 10.831, "c": 5.025, "beta": 131.05}, "sites": [["Lu", "4e", 0, 0.1314, 0.25], ["Ta", "4e", 0, 0.6033, 0.25], ["O", "8f", 0.1612, 0.2888, 0.6608], ["O", "8f", 0.246, 0.4684, 0.2173]], "relaxed_in": "r²SCAN", "starting_structure": "a calculated one from the Materials Project"}, "values": {"r²SCAN_gap_without_the_coupling_eV": 4.62, "r²SCAN_gap_with_the_coupling_eV": 4.58, "valence_top_at": "Γ", "conduction_bottom_at": "zone-boundary point k = (0, 1, 0)", "valence_spin_splitting_meV": 0, "valence_spin_splitting_coefficient_α_eV_Å": 0, "conduction_spin_splitting_meV": 0, "conduction_spin_splitting_coefficient_α_eV_Å": 0}, "ground_state": {"method": "r²SCAN", "program": "dft", "energy_above_hull_meV_per_atom": 0, "magnetic_order": "none"}, "notes_on_the_results": {"notes": ["Without the coupling, neither edge is a threefold level that lies clear of the other bands, so no split-off energy is given."]}, "run_times": {"this_property": ["r²SCAN+SOC single point with band energies (12 atoms, 75 k-points, with a search for the band edges): 1.8 min on 16 vCPUs (AMD EPYC)."]}}